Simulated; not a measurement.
{"formula": "Ag8AuF6", "space_group": "P-3", "property": "plasma frequency and Fermi velocity", "method": {"name": "r²SCAN", "program": "The DFT code and BoltzTraP2 26.3.1", "known_error": "In our tests on 28 metals, its plasma frequencies missed the measured ones by 13% in the median and were mostly too high, most of all in the magnets Fe and FeSn, at 1.7 and 2.6 times the measured."}, "notes": ["BoltzTraP2 interpolated the bands from 496 irreducible k-points. The sums over the Fermi surface are at 300 K, without spin–orbit coupling. The plasma frequency is Drude's, unscreened. All electrons are taken to have one mean free path λ, which isn't calculated. Correlations that make electrons heavier are left out."], "structure": {"cell": {"a": 6.53, "c": 6.296}, "sites": [["Ag", "2d", "1/3", "2/3", 0.0862], ["Ag", "6g", 0.0925, 0.3805, 0.7418], ["Au", "1a", 0, 0, 0], ["F", "6g", 0.0903, 0.3877, 0.3607]], "relaxed_in": "r²SCAN", "starting_structure": "a calculated one from the Alexandria database"}, "values": {"plasma_frequency_eV": 2.72, "rms_fermi_velocity_1e5_m_per_s": 6.22, "resistivity_times_mean_free_path_1e-16_ohm_m2": 42.1, "lowest_plasma_frequency_eV": 0.38, "highest_plasma_frequency_eV": 3.31, "resistivity_times_mean_free_path_along_best_axis_1e-16_ohm_m2": 28.3, "resistivity_times_mean_free_path_along_worst_axis_1e-16_ohm_m2": null}, "ground_state": {"method": "r²SCAN", "program": "dft", "energy_above_hull_meV_per_atom": 107, "magnetic_order": "none"}, "notes_on_the_results": {"notes": ["The plasma frequency is 3.31 eV in the ab plane and 0.38 along c, with a root mean square of 2.72. On their own k-mesh, these sums have 0.11 states per eV and atom at the Fermi level.", "The resistivity times λ is 28.3 × 10⁻¹⁶ Ω m² in the ab plane and 2000 along c, with a harmonic mean of 42.1. A product of over 999 isn't given as a value, since it is only rough, and the k-mesh's noise can make it far too low."]}, "run_times": {"this_property": ["r²SCAN single point with band energies, 5 runs (15 atoms, 180 k-points): from 13 s (bands at 69 k-points) to 40 s (bands at 320 k-points) on 16 vCPUs, summing to 2.1 min.", "BoltzTraP2, band interpolation and Boltzmann transport, 3 runs (15 atoms, 2 bands): from 3 s (69 irreducible k-points) to 4 s (496 irreducible k-points) on 4 vCPUs (AMD EPYC), summing to 10 s.", "Together these used 34 vCPU-minutes."]}}